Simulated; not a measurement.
{"formula": "LiAlSi2O6", "space_group": "C2/c", "property": "relaxed structure and ground state", "method": {"name": "r²SCAN0", "program": "dft", "in_general": "The crystal is relaxed with density functional theory in a plane-wave PAW code, using r²SCAN0, a hybrid of r²SCAN with a quarter of exact exchange, with spin. DFT starts from a learned potential's guess (PET-MAD or PET-OMat) where that lies near the starting structure, and from the starting structure too where the guess goes far. A few collinear magnetic orders are tried wherever a moment survives, and the relaxation keeps the starting symmetry unless such an order lowers it. All this is at 0 K, for perfectly ordered crystals, without zero-point energy, spin–orbit coupling, a Hubbard U or long-range dispersion forces. Here r²SCAN relaxes each crystal first and searches its magnetic orders. r²SCAN0 then relaxes it again on a coarser k-mesh, and its energy is corrected to the usual mesh by the change that r²SCAN shows between the two. In HSE06, where we tested it, that leaves an error of about 2 meV per atom in an insulator, and up to 20 in a metal. Where both functionals give a crystal no moments and a gap of over 0.15 eV, and r²SCAN shows that the coarser mesh displaces its structure, that is corrected in the same way."}, "values": {"volume_Å3_per_atom": 9.57, "density_g_per_cm3": 3.23, "formation_energy_eV_per_atom": -3.099, "band_gap_eV": 8.96, "least_direct_gap_eV": 9.06, "magnetic_order": "none"}, "structure": {"cell": {"a": 9.439, "b": 8.336, "c": 5.192, "beta": 110.42}, "sites": [["Li", "4e", 0, 0.229, 0.25], ["Al", "4e", 0, 0.5926, 0.25], ["Si", "8f", 0.2061, 0.0937, 0.7416], ["O", "8f", 0.1096, 0.4171, 0.1418], ["O", "8f", 0.1349, 0.2675, 0.7006], ["O", "8f", 0.1443, 0.0159, 0.4367]], "relaxed_in": "r²SCAN0", "starting_structure": "a measured one from the Crystallography Open Database", "before_relaxation": {"space_group": "C2/c", "cell": {"a": 9.462, "b": 8.392, "c": 5.221, "beta": 110.18}, "sites": [["Li", "4e", 0, 0.2253, 0.25], ["Al", "4e", 0, 0.5933, 0.25], ["Si", "8f", 0.2059, 0.0935, 0.7441], ["O", "8f", 0.1097, 0.4177, 0.1406], ["O", "8f", 0.1353, 0.2671, 0.6995], ["O", "8f", 0.1434, 0.0133, 0.4417]]}}, "measured": ["Measured at 293 K: a = 9.462 Å, b = 8.392 Å, c = 5.221 Å and β = 110.18° (Acta Crystallographica B, 1999; COD 2003129). The relaxed volume is 1.6% smaller. In the measured cell, the relaxed fractional coordinates put every atom within 0.04 Å of its measured place."], "notes_on_the_results": {"notes": ["Relaxed LiAlSi₂O₆: space group C2/c, 20 atoms in the primitive cell, 9.57 Å³ per atom, 3.23 g/cm³", "Neighbours: Li has 6 O (2 at 2.06, 2 at 2.24 and 2 at 2.26 Å). Al has 6 O (2 at 1.81, 2 at 1.94 and 2 at 1.98 Å) [AlO₆ octahedron, angles 79 to 100°]. Si has 4 O (1 at 1.58, 2 at 1.62 and 1 at 1.63 Å) [SiO₄ tetrahedron, angles 104 to 117°]. O1 has 1 Si at 1.63 Å, 2 Al at 1.94 and 1.98 Å and 1 Li at 2.06 Å. O2 has 1 Si at 1.58 Å, 1 Al at 1.81 Å (Si–O–Al 149°) and 1 Li at 2.26 Å. O3 has 2 Si at 1.62 Å (139° apart) and 1 Li at 2.24 Å. The shortest Li–Si distance is 2.85 Å, Li–Al 2.99 Å, Al–Al 3.02 Å, Si–Si 3.03 Å and Al–Si 3.09 Å.", "Formation energy: −3.099 eV per atom, from bcc Li (space group Im-3m), fcc Al (space group Fm-3m), Si (space group Fd-3m) and O₂ molecules.", "Magnetism: no moments.", "r²SCAN had relaxed the crystal to 9.74 Å³ per atom.", "Band gap (r²SCAN0): 8.96 eV, indirect, from the zone-boundary point k = (1, 0, 0) to Γ. The least direct gap is 9.06 eV, at Γ. On this structure r²SCAN's gap is 6.63 eV, and its least direct gap is 6.73 eV. Here k is in the reciprocal axes of the conventional cell."]}, "run_times": {"this_calculation": ["r²SCAN single point, 2 runs (20 atoms): 5 s (18 k-points) and 24 s (48 k-points, spin-polarised) on 4 vCPUs (Intel Xeon).", "r²SCAN single point, 2 runs (20 atoms, 224 k-points): 4 to 5 s each on 16 vCPUs (AMD EPYC).", "r²SCAN relaxation (20 atoms, 48 k-points, 6 steps): 10 s on 16 vCPUs (AMD EPYC).", "r²SCAN0 relaxation (20 atoms, 18 k-points, 6 steps): 3.2 min on 16 vCPUs (AMD EPYC).", "r²SCAN single point with band energies (20 atoms, 48 k-points, bands at 105 k-points): 4 s on 16 vCPUs (AMD EPYC).", "r²SCAN single point with band energies (20 atoms, 48 k-points, bands at 11 k-points): 8 s on 4 vCPUs (Intel Xeon).", "r²SCAN0 single point with band energies (20 atoms, 36 k-points, bands at 1 k-point): 32 s on 16 vCPUs (Intel Xeon).", "Together these used 69 vCPU-minutes."]}}